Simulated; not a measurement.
{"formula": "Hf0.889Zr0.111Se2", "space_group": "P-3m1", "property": "random alloy", "of": {"alloy": "Hf1-xZrxSe2", "x": 0.111}, "method": {"name": "r²SCAN+rVV10 on a special quasirandom cell of 81 atoms, at 0 K and without the entropy of mixing; the gap is HSE06's without spin–orbit coupling, self-consistent on one k-point, plus what a dense mesh adds in the end members, and with degenerate band edges averaged", "program": "The DFT code, and icet 4.0 for the arrangement", "known_error": "In our tests on 150 semiconductors to which it gave 1 to 4 eV, HSE06 missed the measured gap by 0.3 eV on average, and was up to about 1 eV too narrow in ionic ones."}, "notes": ["The gap with spin–orbit coupling is HSE06's, less the 0.16 eV that the coupling takes from the end members' gaps in r²SCAN+rVV10, in proportion.", "In our tests two codes' mixing energies differed by up to 1.3 meV per atom, which here would be 0.04 eV in the interaction parameter.", "The cell holds only 3 Zr atoms, so it is a rough stand-in for a random alloy, above all for the bowing.", "The distances are means over each shared site's 6 nearest atoms.", "The formation energy is relative to hcp Hf, ω-Zr (lower in r²SCAN+rVV10 than its usual form) and trigonal Se.", "Our list of phases has no other structure of this formula, so none was compared."], "structure": {"cell": {"a": 3.755, "c": 6.204}, "sites": [[{"Hf": 0.889, "Zr": 0.111}, "1a", 0, 0, 0], ["Se", "2d", "1/3", "2/3", 0.2515]], "relaxed_in": "r²SCAN+rVV10", "starting_structure": "one between the relaxed HfSe2 and ZrSe2, both begun in the structure of HfSe2, which is a calculated one from the Materials Project"}, "values": {"band_gap_eV": 1.12, "band_gap_with_spin_orbit_eV": 0.96, "gap_type": "indirect", "valence_top_at": "Γ", "conduction_bottom_at": "L", "least_direct_gap_at_the_points_calculated_eV": 2.19, "bowing_at_this_x_eV": 0.11, "end_members_gaps_in_this_structure_eV": {"HfSe2": 1.16, "ZrSe2": 0.96}, "mixing_energy_meV_per_atom": 0.2, "interaction_parameter_eV_per_shared_site": 0.005, "formation_energy_eV_per_atom": -1.548, "density_g_per_cm3": 7.16, "volume_Å3_per_atom": 25.26, "volume_above_vegards_law_percent": 0.0, "mean_nearest_neighbour_distances_Å": {"Hf–Se": 2.67, "Zr–Se": 2.69}}, "ground_state": {"method": "r²SCAN+rVV10", "program": "dft", "energy_above_hull_meV_per_atom": 0}, "notes_on_the_results": {"notes": ["The structure is the supercell's average, in HfSe2's symmetry, and the atoms lie up to 0.03 Å from its sites. A learned potential took the relaxation's first steps, and DFT finished it."]}, "run_times": {"this_property": ["r²SCAN+rVV10 single point, 7 runs (3 atoms): from 4 s (196 k-points) to 7 s (216 k-points) on 4 vCPUs, summing to 42 s.", "r²SCAN+rVV10 relaxation, 4 runs (3 atoms): from 8 s (576 k-points, 2 steps) to 17 s (600 k-points, 3 steps) on 4 vCPUs, summing to 48 s.", "r²SCAN+rVV10 relaxation (81 atoms, 2×2×2 k-mesh, 7 steps): 3.2 min on 16 vCPUs (AMD EPYC).", "r²SCAN+rVV10 single point with band energies, 8 runs (3 atoms): from 4 s (27 k-points, bands at 3 k-points) to 12 s (320 k-points, bands at 207 k-points) on 4 vCPUs, summing to 58 s.", "r²SCAN+rVV10 single point with band energies (81 atoms, 1 k-point, bands at 7 k-points): 58 s on 16 vCPUs (AMD EPYC).", "r²SCAN+rVV10+SOC single point with band energies, 3 runs (3 atoms): from 5 s (196 k-points, bands at 10 k-points) to 8 s (27 k-points, bands at 3 k-points) on 4 vCPUs (AMD EPYC), summing to 19 s.", "r²SCAN+rVV10+SOC single point with band energies (3 atoms, 196 k-points, with a search for the band edges over many further k-points): 3 s on 16 vCPUs (AMD EPYC).", "The learned potential PET-MAD, first guess at the structure, which DFT may not use (3 atoms): 14 s on 4 vCPUs (AMD EPYC).", "The learned potential PET-MAD, relaxations of the shaken end members, with the choice of their supercell (81 atoms): 29 s on 4 vCPUs (Intel Xeon).", "HSE06 single point with band energies, 4 runs (3 atoms, bands at 3 k-points): from 10 s (240 k-points) to 16 s (243 k-points) on 16 vCPUs (AMD EPYC), summing to 53 s.", "icet and the learned potential PET-MAD, search for a special quasirandom structure, and its relaxation to start DFT from (81 atoms): 22 s on 4 vCPUs (AMD EPYC).", "HSE06 single point with unfolded bands (81 atoms, 1 k-point, bands at 3 k-points): 40 min on 32 vCPUs (AMD EPYC).", "Together these used 23 vCPU-hours.", "Of these, the runs added for a random alloy's supercell (methods run: r²SCAN+rVV10, a learned potential, HSE06, r²SCAN+rVV10+SOC) used 23 vCPU-hours.", "A calculation may also rest on runs that weren't added for it.", "Its runs, timed or not, include those on its pure end members."]}}